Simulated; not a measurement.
{"formula": "Th2ScAl3", "space_group": "P6_3/mmc", "property": "relaxed structure and formation energy", "method": {"name": "r²SCAN", "program": "our DFT code", "known_error": "On alloys and other crystals with few anions or none in our tests, it missed measured formation enthalpies by 0.05 eV per atom and volumes by 1.5% on average. Its competing phases and elements may have used any of our builds. Put on one zero, their energies agreed within 0.13 meV per atom in nine of ten, but about one magnetic run in fifty ended in another state."}, "notes": ["A learned potential took the relaxation's first steps, and DFT finished it. No distortion of lower symmetry was looked for, except any that an order of spins or orbitals brings, so the crystal may be unstable against one.", "The values with spin–orbit coupling rest on a further run, with no atom moved. All the others leave it out. In our tests on ThN and ThTe, the coupling raised the formation energy by 0.01 eV per atom in our DFT code, but by 0.06 and 0.03 in VASP.", "The hull is built from a list of measured and predicted phases of these elements, in the same method. Most of those were relaxed by a learned potential and then loosely by DFT, which in a few left the potential's cell as it was.", "In our tests the cohesive energies of 22 transition metals missed by 0.4 eV per atom on average, and a compound carries its elements' errors in proportion.", "In our tests the cohesive energies of Th to Cm missed by up to 1 eV per atom.", "The states at the Fermi level are averaged over about 0.1 eV.", "The formation energy is relative to fcc Th, hcp Sc (ferromagnetic in r²SCAN, unlike the real metal; the moments lower that metal by about 40 meV per Sc atom) and fcc Al.", "Our list of phases has no other structure of this formula, so none was compared.", "Thorium has no stable isotope, so this crystal is radioactive."], "values": {"formation_energy_eV_per_atom": -0.426, "energy_above_hull_meV_per_atom": 0, "cohesive_energy_eV_per_atom": 4.87, "band_gap_eV": 0.0, "states_at_fermi_level_per_eV_per_atom": 0.44, "unenhanced_sommerfeld_coefficient_mJ_per_K2_per_mol_of_atoms": 1.03, "density_g_per_cm3": 7.07, "volume_Å3_per_atom": 23.09, "magnetic_order": "none", "formation_energy_with_spin_orbit_eV_per_atom": -0.432, "band_gap_with_spin_orbit_eV": 0.0, "states_at_fermi_level_with_spin_orbit_per_eV_per_atom": 0.45, "dimensions_of_bonding": 3, "is_polar": false, "nearest_neighbours_Å": {"Al–Al": 2.81, "Sc–Al": 2.92, "Th–Al": 3.28}, "neighbours": {"Th": "9 Al (3 at 3.28 and 6 at 3.45 Å), 3 Sc at 3.41 Å and 4 Th (3 at 3.53 and 1 at 3.66 Å)", "Sc": "6 Al at 2.92 Å and 6 Th at 3.41 Å [icosahedron]", "Al": "4 Al (2 at 2.81 and 2 at 3.04 Å), 2 Sc at 2.92 Å and 6 Th (2 at 3.28 and 4 at 3.45 Å) [icosahedron]"}, "lowest_mixture_of_other_formulas": [{"formula": "Th2Al", "space_group": "I4/mcm", "share_of_atoms": 0.333, "formation_energy_eV_per_atom": -0.256, "structure_is_from": "the Materials Project"}, {"formula": "ThAl2", "space_group": "P6/mmm", "share_of_atoms": 0.333, "formation_energy_eV_per_atom": -0.5, "structure_is_from": "the Materials Project"}, {"formula": "ScAl", "space_group": "Pbam", "share_of_atoms": 0.333, "formation_energy_eV_per_atom": -0.479, "structure_is_from": "OQMD"}], "energy_above_that_mixture_meV_per_atom": -15}, "structure": {"cell": {"a": 5.846, "c": 9.362}, "sites": [["Th", "4f", "1/3", "2/3", 0.0547], ["Sc", "2a", 0, 0, 0], ["Al", "6h", 0.8269, 0.6538, 0.25]], "relaxed_in": "r²SCAN", "before_relaxation": {"source": "a guess, made by putting other elements into another crystal's structure, and relaxing or resizing it with learned potentials", "space_group": "P6_3/mmc", "cell": {"a": 5.807, "c": 9.517}, "sites": [["Th", "4f", "1/3", "2/3", 0.0513], ["Sc", "2a", 0, 0, 0], ["Al", "6h", 0.8278, 0.6556, 0.25]]}}, "notes_on_the_results": {"notes": ["The relaxed crystal is itself among the listed phases, one built by analogy with a form of Nd₂ScAl₃.", "No lower state came from starting with parallel or opposed spins."]}, "run_times": {"relaxation_and_ground_state": ["The learned potential PET-MAD, first guess at the structure, which DFT may not use (12 atoms): 13 s on 4 vCPUs (Intel Xeon).", "Our DFT code, r²SCAN single point, 9 runs (12 atoms): from 9 s (144 k-points, light settings) to 29 s (144 k-points, spin-polarised, light settings) on 4 vCPUs (Intel Xeon), summing to 3.1 min.", "Our DFT code, r²SCAN single point, 2 runs (24 atoms, 72 k-points, spin-polarised, light settings): 27 to 33 s each on 16 vCPUs (Intel Xeon).", "Our DFT code, r²SCAN relaxation (12 atoms, 196 k-points, 5 steps): 12 s on 16 vCPUs (Intel Xeon).", "Our DFT code, r²SCAN single point with band energies (12 atoms, 245 k-points, bands at 88 k-points): 13 s on 16 vCPUs (Intel Xeon).", "Our DFT code, r²SCAN single point with density of states (12 atoms, 75 k-points, 600-point k-mesh for the density of states): 19 s on 4 vCPUs (Intel Xeon).", "Our DFT code, r²SCAN+SOC single point with density of states (12 atoms, 75 k-points, 600-point k-mesh for the density of states): 25 s on 16 vCPUs (Intel Xeon).", "Together these used 44 vCPU-minutes."]}}